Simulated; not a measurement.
{"film": "TiN", "face": "TiN(100)", "precursor": "TiCpCl3", "co_reactants": ["NH3"], "abbreviations": {"CpH": "cyclopentadiene, C5H6", "Cp": "cyclopentadienyl, C5H5"}, "about": "A calculated cycle of thermal atomic layer deposition (ALD), in growth on one face of the film itself, so it says nothing of nucleation on another material. Its values are calculated, and use a measurement only where they say so. The precursor and the process may never have been tried, and volatility wasn't calculated. * marks an adsorbed species, (g) a gas and (s) a solid. Formulas show which atoms are joined, and no multiple bonds.", "caveat": "In rev-vdW-DF2's tests of this slab with Cl, CO and an adatom, a finer k-mesh than the energies' moved an energy of adsorption by up to 0.03 eV (1.4%), a wider cell (where the site was the same) by 0.010 eV (0.5%), and more held layers by 0.12 eV (6.2%), where the percentages are of those energies' mean size. Its low work function can bring the program's warning of density in the vacuum, but 7.5 Å more vacuum moved the energies of NH₃, NH₂ and Br by under 0.001 eV (0.1% of their binding). Vibrations are taken on a rigid slab, so by the reduced mass the stretch of a bond to one of its N, other than H's, can be a quarter or more too low.", "series": ["Thermal ALD on TiN(100) with NH3, in which the metal's precursor changes", "Thermal ALD on TiN(100) from TiCpCl3, in which the co-reactant changes", "Thermal ALD from TiCpCl3 and NH3, in which the film or its face changes"], "conditions": "TiCpCl3 at 10 Pa for 2 s, then NH3 at 100 Pa for 10 s, each followed by 5 s in vacuum.", "method": {"slab": "The slab was cut from the crystal at rev-vdW-DF2's lattice (a = 4.230 Å), and is 6.4 Å thick, with its lowest 50% of atoms held and N and Ti outermost. In rev-vdW-DF2 it had the lowest surface energy of 6 endings with the film's own formula, of 6 low-index faces that aren't polar, each in its smallest cell.", "dft": "Plane-wave PAW DFT in our DFT code. Each adsorbed fragment and each step was calculated alone on a slab about 11 to 14 Å wide. Learned potentials proposed poses and paths, and rev-vdW-DF2 gave the structures and the adsorbates' harmonic vibrations. r²SCAN+rVV10, optB88-vdW and RPBE are single points on those. optB88-vdW is close kin to rev-vdW-DF2, so their agreement shows little. RPBE has no dispersion, and can leave a molecule unbound on those structures, which acts as a false barrier to its landing, so its kinetics means little for bulky precursors.", "network": "The steps were listed by rule: the loss of each ligand, the scissions of small fragments, chosen transfers of H and of ligands, and the ways to volatile products. A step outside that list may be faster. A metal complex or silane that any of our cycles doses is taken only in the pose in which it lands, even where a step makes it on the face. Some have a form that is lower by 0.2 to about 2 eV, so such a step can be far too slow. A larger ligand breaks down only by the one or two routes that a rough search with the learned potential PET-MAD found easiest, and takes H in one order. That choice matters: for one Ru precursor, adding other cycles' carbon fragments cut the growth 7 to 600 times, and the precursor's own deposition thousands of times. On a nitride the metal can also take one NH3, or a fragment of it, which may have fewer H as ligands leave. It keeps that while its other ligands leave in one assumed order. The metal and its N then join a nitride as at a kink, bare or with one adsorbed O, or in the further run with one halogen, and nitrides can grow in every run. No N bridges two adsorbed metal atoms, and the slab's own N can be bonded to, but leaves only by way of the solid. An amine or a hydrazine gives the metal N only by breaking on the face. For crowding, species with only N, H and the metal count as a co-reactant's, whichever reactant brought their N.", "rates": "Harmonic transition-state theory, on the adsorbates' own modes less a saddle's lowest, with those under 50 cm⁻¹ raised to that, and ideal gases with their full entropy. There's no tunnelling, and equivalent paths count once. Diffusion and a molecule's landing in its adsorbed state are assumed to have no barrier. An atom joins or leaves a solid, with no barrier, as a bare adatom. On a flat face a lone one usually lies well above the solid, so the last ligand may leave more easily at a real step or island. A metal atom can also do so with one of the face's O, as at a kink, and in a further run with one halogen. Either can give etching, which may or may not be real. Where DFT's layers of a compound film's own elements, or of Al or Zn, gather into islands, atoms also pass straight between those and the solids, which can speed etching as well as growth, though a step's values are a lone adatom's. Other atoms first have to leave theirs.", "simulation": "Our own mean-field rate equations, with 15 sites a nm² and nothing fitted to measurements, ran from the clean face for up to 100 cycles. Residues can go on building up for thousands, so even a growth that isn't marked as still changing may later fall, or stop. By-products never return, one with a metal, Si or B but no C or H leaves no faster than its vapour pressure in that functional allows (where it isn't also a reactant, and the calculated solids and 100 Pa of O2 can make it up; RPBE's is often many powers of ten above the others', and can give false etching), and the face keeps its structure. In a cycle, residues stay on top and block the face, and a solid that their chemical potentials favour is only noted. The precursor was also run by itself, on the steps that all its cycles on this face share, and once more with its metal's carbides, nitrides, oxides and phosphides free to grow and one atomic layer of the film within reach. Any carbon of its own can also become graphite, with no barrier, in a third such run, and in no other. In those three its own O, and its N except on a nitride, are crowded as its other fragments are. No other solid has a surface of its own, so the model can miss the growth of an oxide that ends a real window. The cycles ended sooner only where they repeated exactly, or were very slow to integrate. Any others are marked as still changing if their deposit varied by over 5% plus 0.005 atoms a nm² in the last 30, unless they swing. A swing's mean can depend on the time steps. The metal and each calculated compound of the film's two elements can grow, with no barrier to nucleation or to mixing, though a bare metal atom reaches a compound only through its pure solid, and one atomic layer of the earlier film can react in each cycle, or in the whole of a reactant's run by itself. Many windows rest on that depth. Bare foreign adatoms that are under 1e-20 a site name no solid, unless the face also holds islands of them, or bare carbon chains.", "crowding": "A fragment's binding weakens as in DFT's layers of it, or of one with the same two or more atoms other than H, and steeply beyond the densest, which a small cell can make too sharp for a large ligand. Any other, and NH3, is raised by the layer's spreading pressure times its van der Waals footprint, and if it's volatile by at most its binding. Any attraction in DFT's layers is left out, unless single atoms gather into islands. A gas with a calculated vapour pressure counts as volatile above 1e-4 Pa, a sharp switch that can itself start or stop the growth. Only this cycle's own layers lend their curves, so another cycle on this face may crowd the same fragment differently. A molecule that may lie on top of the layer takes almost no room, so one that evaporates slowly can pile up past a layer. A metal complex's saddle is raised as its reactants are, and any other by the mean of its two sides. There are no hydrogen bonds between unlike species, so NH3 and H2O are hindered too much. In 5678 of our rev-vdW-DF2 calculations of a fragment or a saddle in a layer of another, made after this rule was chosen, the mean rise was 0.52 eV, and 0.80 eV by this rule, whose mean error was 0.50 eV (77% of the rises' mean size). 40% of those layers were of O, CO, Cl or F, and 75% on pure metals. A full layer can jam, since a step's products need their whole size in it, which can give a false lack of growth. Growth can be very sensitive to those sizes: making one residue 7% smaller cut one cycle's a hundredfold, and giving fragments that differ only in H their own sizes, in place of one, moved some onsets by over 200 K, in several functionals alike. The model also assumes that H crowds only H, that bare metal atoms crowd only each other, that a co-reactant's own O, N, halogen, Si, B, Al or Zn species crowd only each other (but for O beside a halide or oxide precursor), and that all the rest crowd each other. In DFT's layers those groups do crowd each other. The assumption stands in for a real layer's defects and for reactions on top of it, so the groups' amounts can add up to more than a real face holds. One further run has a single group. Where a layer was calculated in two cells, and its lone fragment binds more strongly in the wider one than in the narrower, that gain is left out, as is any smaller repulsion."}, "checks_against_measurements": ["This model missed our pass mark against published processes (70% of each outcome right, and temperatures within 50 K, better than guessing their median and 75% in order). So did an earlier version, whose cases guided its changes. It ran at its own doses, on flat faces, and is fitted to no case, but wasn't built blind to any. Growth counted, self-limited or not, at any temperature that the paper tried, unless one foreign solid stayed favoured. The figures are rev-vdW-DF2's. Its new cases are too few for a pass. Of 6 processes that grew the metal, it grew it in 3, but all of those are just old cases with one more dose. In 6 that grew an oxide or a nitride, it grew no metal, but nothing else either. For 7 precursors, its temperatures of decomposition were a mean 219 K from the published ones (42% of the absolute temperature; +162 K with its sign), or 120 K (23%; +40 K) if their carbon can become graphite, against 85 K for guessing their median. Many of the published ones are only upper bounds, and one is disputed. On the old cases, which are no test of the changes, it grew the metal in 19 of the 24 that did (RPBE in 4, and rev-vdW-DF2 in 2 if every adsorbate crowds every other), and wrongly in 3 of the 11 that didn't. It was off by 78 K (16%; +58 K) in 18 lowest reported temperatures of growth, against 47 K for guessing, and by 267 K (50%; +255 K) in 8 of decomposition, or 126 K (24%; +37 K) with graphite, against 86 K. Temperatures outside 50 to 650 °C count as those ends, and without graphite 9 of the 15 precursors didn't decompose below 650 °C. Most of the processes that grew the metal burn the ligands of Ru, Rh or Ir, and none confirms the model's growth from a chloride, or of a silicide or an aluminide.", "The model also missed our pass mark on published processes for Co, Cu, Ni, Pt, W and four nitrides, with no silicide or aluminide among them. They were listed beforehand, but the model was then changed after runs on closely related cycles, and a few weren't calculated. In rev-vdW-DF2 it grew the metal in 13 of 15 that did (7 if every adsorbate crowds every other, and 4 in RPBE), though two of those were only a Cu precursor's own decomposition. The count stayed at 13 until more of nitrogen's steps were added, which made it 14, but that came after these results had been seen, so the gain is no test. It grew the metal in just 2 of 12 more that had been set aside as poorer tests. It grew a conducting nitride in 2 of 10 that did, and only from 450 °C. Of 28 that gave an oxide, another nitride or nothing, it wrongly grew the conductor in 11 (4 with that crowding), and nothing in 14. With O₂ or O₃ as the only co-reactant, all 12 processes of Co, Cu, Ni and W really gave oxides, but it gave the metal in 7. It was off by a mean 122 K (23% of the absolute temperature; +89 K with its sign) in 11 lowest reported temperatures of growth, most of all on the nitrides, against 79 K for guessing their median. In 11 temperatures of decomposition, many only bounds and none on Cu or Ni, it was off by 264 K (51%; +264 K), or 135 K (26%; +84 K) with graphite, against 66 K. Those figures count as 650 °C the 2 that didn't grow below that, and the 7 that didn't decompose (1 with graphite).", "Against the tabulated enthalpies of 26 whole reactions of 12 precursors (halides, carbonyls and RuO₄), for each molecule of precursor, the mean absolute error was 1.57 eV (47% of the mean size) in rev-vdW-DF2, 1.59 (47%) in r²SCAN+rVV10, 1.94 (57%) in optB88-vdW and 1.76 (52%) in RPBE. Every one was too far uphill in every method, so the methods' spread doesn't show this error. VASP repeated three of them in all but RPBE, and was a further 0.05 to 0.36 eV uphill (2% to 13% of the error). In rev-vdW-DF2, 93 differences between them of over 0.3 eV (5.1 on average) were 15% off, and 95% had the right sign. So rev-vdW-DF2 missed our pass mark (0.5 eV and 15%). For 3 that burn two precursors' ligands, the mean absolute error was 5.53 eV (8.9% of the mean size) in rev-vdW-DF2, 4.46 (7.1%) in r²SCAN+rVV10, 5.67 (9.1%) in optB88-vdW and 4.88 (7.8%) in RPBE. So rev-vdW-DF2 missed our pass mark (the same).", "Against 15 barriers of small molecules on Ru, Rh, Ir and NiAl, derived from measurements (three are those of functionals that match molecular beams, one of them RPBE), the mean absolute error was 0.41 eV (46% of the mean size) in rev-vdW-DF2, 0.50 (55%) in r²SCAN+rVV10, 0.35 (39%) in optB88-vdW and 0.16 (18%) in RPBE. On average rev-vdW-DF2 put the 7 from the gas 0.56 eV (77%) too low, the 5 splittings on the surface 0.29 eV (31%) too low and the 3 recombinations 0.28 eV (22%) too high. In rev-vdW-DF2, 29 differences between them of over 0.2 eV (0.87 on average) were 58% off, and 86% had the right sign. So rev-vdW-DF2 missed our pass mark (0.2 eV and 25%, with differences under 50% off and 85% right in sign). RPBE met it. Trends between faces are barely tested. No measured case had a halogen, a precursor or a large ligand, or was on Mo or a silicide.", "Against 9 binding energies of H, O and small molecules on Ru, Rh and Ir, derived from measurements, the mean absolute error was 0.33 eV (29% of the mean size) in rev-vdW-DF2, 0.49 (43%) in r²SCAN+rVV10, 0.33 (29%) in optB88-vdW and 0.29 (25%) in RPBE. In rev-vdW-DF2, all of them were too strong. RPBE's error is mostly that of NH₃ and two alkanes, which it binds too weakly or not at all. In rev-vdW-DF2, 7 differences between them of over 0.2 eV (0.61 on average) were 25% off, and 100% had the right sign. So rev-vdW-DF2 missed our pass mark (0.2 eV and 25%, with differences under 50% off and 85% right in sign). Trends between faces are barely tested. No measured case had a halogen, a precursor or a large ligand, or was on Mo or a compound."], "this_network": {"fragments": 100, "steps": {"with a saddle": 145, "with no saddle on their lowest proposed path": 6, "with an estimated top": 14, "dropped, since a fragment of theirs falls apart by itself": 5, "left out for want of a value": 8}, "layers": 15, "left_out_such_as": ["Ti(HCl)CpN* → TiCpN* + HCl*", "Ti(NH2)CpCl3* + H* → Ti(NH2)CpCl2* + HCl*", "TiCp(NH)Cl3* → Ti(HCl)CpNCl2*", "TiCp(NH)Cl2* + H* → TiCp(NH)Cl* + HCl*", "Ti(NH2)CpCl* → Ti(HCl)Cp(NH)*", "Ti(NH2)CpCl* + H* → Ti(NH2)(Cp)* + HCl*"]}, "how_steps_are_given": "Each functional's list is the reaction energy and the barrier (electronic, in eV), and log10 of the rate constant per second at 200, 300 and 400 °C. All are for the bare face, and count from reactants that lie apart, so crowding changes them. A rate is the constant times each reactant's coverage, and a landing's is for one site at its dose's pressure. The bonds and the prefactor are rev-vdW-DF2's, and the prefactor goes with the electronic barrier at 300 °C. The lists of fastest steps rank only scissions, chosen transfers and desorption, and not additions or most other reverse steps, which may be faster.", "cycle": {"simulation": "rev-vdW-DF2's at 425 °C", "outcome": "self-limited growth, with solid C favoured", "its last cycle's balance for each Ti atom, to two figures, without traces but with side reactions, which an endless supply of gas can make huge": "TiCpCl3(g) + 1.6 NH3(g) → TiN(s) + CpH(g) + 0.051 NHNH(g) + 0.33 H2(g) + 0.24 N2(g) + 3 HCl(g)", "route": "One closed route along that cycle's net flows, for one unit of TiN. Others run beside it, so its net reaction needn't be the balance.", "net": {"reaction": "TiCpCl3(g) + 4/3 NH3(g) → TiN(s) + CpH(g) + 1/6 N2(g) + 3 HCl(g)", "electronic energy, and free energy at 200, 300 and 400 °C with each gas at 1 bar, in eV": {"rev-vdW-DF2": [2.16, 0.72, 0.49, 0.27], "r²SCAN+rVV10": [2.45, 1.01, 0.78, 0.56], "optB88-vdW": [2.24, 0.8, 0.57, 0.35], "RPBE": [2.44, 1.0, 0.77, 0.55]}, "agreement": "The functionals agree on the sign at 300 °C, where they differ by up to 0.29 eV, or 44% of its mean size."}, "doses": [{"dose": "TiCpCl3", "sum": "TiCpCl3(g) + 1/2 TiCpNCl* → 1/2 TiN(s) + Ti(cyclo[CCHCHCHCH])Cl3* + 1/2 CpH(g) + 1/2 HCl(g)", "steps": [{"step": "TiCpCl3(g) → TiCpCl3*", "rev-vdW-DF2": [-1.91, 0.0, 3.7, 3.7, 3.7], "r²SCAN+rVV10": [-2.55, 0.0, 3.7, 3.7, 3.7], "optB88-vdW": [-2.16, 0.0, 3.7, 3.7, 3.7], "RPBE": [-0.79, 0.0, 3.7, 3.7, 3.7]}, {"step": "TiCpCl3* → Ti(cyclo[CCHCHCHCH])Cl3* + H*", "note": "Its top is the highest of several saddles.", "rev-vdW-DF2": [-0.44, 0.46, 6.8, 7.4, 7.9], "r²SCAN+rVV10": [-0.46, 0.68, 4.4, 5.4, 6.2], "optB88-vdW": [-0.5, 0.59, 5.4, 6.2, 6.9], "RPBE": [0.69, 1.51, -4.4, -1.8, 0.0], "bonds_at_the_saddle": "C–H 1.60 Å", "log10_prefactor": 11.4}, {"step": "TiCpNCl* → TiCpN* + Cl*", "times": "1/2", "rev-vdW-DF2": [0.93, 1.19, 0.7, 2.9, 4.4], "r²SCAN+rVV10": [0.78, 1.23, 0.3, 2.5, 4.1], "optB88-vdW": [0.88, 1.16, 1.0, 3.2, 4.7], "RPBE": [0.65, 1.07, 1.9, 3.9, 5.3], "bonds_at_the_saddle": "Ti–Cl 3.58 Å", "log10_prefactor": 13.3}, {"step": "TiCpN* → TiN* + (Cp)*", "times": "1/2", "rev-vdW-DF2": [1.47, 1.58, -3.3, -0.4, 1.6], "r²SCAN+rVV10": [1.69, 1.73, -5.0, -1.8, 0.4], "optB88-vdW": [1.43, 1.55, -3.0, -0.2, 1.8], "RPBE": [1.84, 2.0, -7.8, -4.2, -1.6], "bonds_at_the_saddle": "Ti–C 3.13 Å", "log10_prefactor": 13.4}, {"step": "(Cp)* + H* → CpH*", "times": "1/2", "rev-vdW-DF2": [0.28, 0.88, 3.3, 5.0, 6.1], "r²SCAN+rVV10": [0.53, 1.11, 0.8, 2.9, 4.4], "optB88-vdW": [0.34, 1.01, 1.9, 3.8, 5.1], "RPBE": [0.14, 0.83, 3.8, 5.4, 6.5], "bonds_at_the_saddle": "C–H 1.39 Å", "log10_prefactor": 12.7}, {"step": "CpH* → CpH(g)", "times": "1/2", "rev-vdW-DF2": [0.69, 0.69, 9.7, 10.8, 11.5], "r²SCAN+rVV10": [0.83, 0.83, 8.1, 9.5, 10.4], "optB88-vdW": [0.8, 0.8, 8.5, 9.8, 10.7], "RPBE": [-0.31, 0.0, 13.0, 13.1, 13.1], "log10_prefactor": 16.8}, {"step": "TiN* → TiN(s), as at a kink, with no saddle by assumption", "times": "1/2", "reaction_energy_eV": {"rev-vdW-DF2": -4.02, "r²SCAN+rVV10": -4.18, "optB88-vdW": -3.94, "RPBE": -3.71}}, {"step": "Cl* + H* → HCl(g)", "times": "1/2", "note": "No minimum was found for HCl*, whose pieces stand for it.", "rev-vdW-DF2": [1.44, 1.44, -0.1, 2.5, 4.3], "r²SCAN+rVV10": [1.84, 1.84, -4.4, -1.0, 1.3], "optB88-vdW": [1.62, 1.62, -2.1, 0.9, 3.0], "RPBE": [1.11, 1.11, 3.4, 5.4, 6.8], "log10_prefactor": 15.2}]}, {"dose": "NH3", "sum": "Ti(cyclo[CCHCHCHCH])Cl3* + 4/3 NH3(g) → 1/2 TiN(s) + 1/2 TiCpNCl* + 1/2 CpH(g) + 1/6 N2(g) + 5/2 HCl(g)", "steps": [{"step": "NH3(g) → NH3*", "times": "4/3", "rev-vdW-DF2": [-0.86, 0.0, 5.3, 5.2, 5.2], "r²SCAN+rVV10": [-0.93, 0.0, 5.3, 5.2, 5.2], "optB88-vdW": [-0.89, 0.0, 5.3, 5.2, 5.2], "RPBE": [-0.37, 0.0, 5.3, 5.2, 5.2]}, {"step": "NH3* → NH2* + H*", "times": "2", "rev-vdW-DF2": [0.78, 1.06, 2.4, 4.1, 5.2], "r²SCAN+rVV10": [0.55, 1.03, 2.7, 4.3, 5.4], "optB88-vdW": [0.64, 1.08, 2.1, 3.8, 5.0], "RPBE": [0.67, 1.1, 1.9, 3.7, 4.9], "bonds_at_the_saddle": "N–H 1.51 Å", "log10_prefactor": 13.3}, {"step": "2 NH2* → NH3* + NH*", "times": "2/3", "rev-vdW-DF2": [0.42, 0.42, 8.0, 8.9, 9.6], "r²SCAN+rVV10": [0.51, 0.51, 7.0, 8.1, 8.9], "optB88-vdW": [0.43, 0.43, 7.8, 8.8, 9.5], "RPBE": [0.42, 0.46, 7.8, 8.5, 9.0], "bonds_at_the_saddle": "N–H 1.29 Å, N–H 1.34 Å", "log10_prefactor": 12.6}, {"step": "2 NH* → NH2* + N*", "times": "1/3", "rev-vdW-DF2": [0.26, 1.02, 1.9, 3.6, 4.9], "r²SCAN+rVV10": [0.46, 1.25, -0.5, 1.6, 3.2], "optB88-vdW": [0.47, 1.26, -0.6, 1.5, 3.1], "RPBE": [0.64, 1.52, -3.4, -0.7, 1.2], "bonds_at_the_saddle": "N–H 1.25 Å, N–H 1.39 Å", "log10_prefactor": 12.6}, {"step": "2 N* → N2*", "times": "1/6", "rev-vdW-DF2": [-2.48, 1.11, 1.7, 3.8, 5.2], "r²SCAN+rVV10": [-2.42, 1.16, 1.1, 3.3, 4.8], "optB88-vdW": [-2.58, 1.03, 2.6, 4.5, 5.8], "RPBE": [-2.89, 1.14, 1.4, 3.5, 4.9], "bonds_at_the_saddle": "N–N 2.04 Å", "log10_prefactor": 13.5}, {"step": "N2* → N2(g)", "times": "1/6", "rev-vdW-DF2": [0.47, 0.47, 10.4, 11.2, 11.6], "r²SCAN+rVV10": [0.54, 0.54, 9.7, 10.6, 11.1], "optB88-vdW": [0.52, 0.52, 9.9, 10.7, 11.3], "RPBE": [0.09, 0.09, 13.0, 13.1, 13.1], "log10_prefactor": 15.3}, {"step": "Ti(cyclo[CCHCHCHCH])Cl3* + H* → TiCpCl3*", "note": "Its top is the highest of several saddles.", "rev-vdW-DF2": [0.44, 0.9, 2.2, 3.9, 5.2], "r²SCAN+rVV10": [0.46, 1.15, -0.5, 1.7, 3.3], "optB88-vdW": [0.5, 1.09, 0.1, 2.2, 3.7], "RPBE": [-0.69, 0.82, 3.0, 4.6, 5.8], "bonds_at_the_saddle": "C–H 1.60 Å", "log10_prefactor": 11.8}, {"step": "TiCpCl3* → TiCpCl2* + Cl*", "note": "Its top is the highest of several saddles.", "rev-vdW-DF2": [-0.96, 0.02, 10.7, 10.8, 10.8], "r²SCAN+rVV10": [-0.8, 0.26, 8.2, 8.7, 9.0], "optB88-vdW": [-0.9, 0.06, 10.3, 10.4, 10.5], "RPBE": [-0.31, 0.82, 2.2, 3.7, 4.8], "bonds_at_the_saddle": "Ti–Cl 3.81 Å", "log10_prefactor": 10.9}, {"step": "TiCpCl2* + NH2* → Ti(NH2)CpCl2*", "rev-vdW-DF2": [-0.41, 0.38, 7.3, 8.1, 8.6], "r²SCAN+rVV10": [-0.41, 0.41, 6.9, 7.7, 8.3], "optB88-vdW": [-0.4, 0.38, 7.3, 8.0, 8.5], "RPBE": [-0.16, 0.61, 4.8, 6.0, 6.8], "bonds_at_the_saddle": "Ti–N 2.94 Å", "log10_prefactor": 11.4}, {"step": "Ti(NH2)CpCl2* → Ti(NH2)CpCl* + Cl*", "rev-vdW-DF2": [-0.17, 0.15, 11.1, 11.4, 11.6], "r²SCAN+rVV10": [-0.21, 0.15, 11.2, 11.4, 11.6], "optB88-vdW": [-0.18, 0.15, 11.2, 11.5, 11.6], "RPBE": [-0.43, 0.12, 11.4, 11.7, 11.8], "bonds_at_the_saddle": "Ti–Cl 3.28 Å", "log10_prefactor": 12.7}, {"step": "Ti(NH2)CpCl* → TiCp(NH)Cl* + H*", "rev-vdW-DF2": [0.52, 1.02, 3.2, 4.8, 6.0], "r²SCAN+rVV10": [0.36, 1.06, 2.7, 4.5, 5.7], "optB88-vdW": [0.42, 1.09, 2.5, 4.3, 5.5], "RPBE": [0.42, 1.09, 2.5, 4.2, 5.5], "bonds_at_the_saddle": "N–H 1.39 Å", "log10_prefactor": 13.8}, {"step": "TiCp(NH)Cl* → TiCpNCl* + H*", "rev-vdW-DF2": [1.0, 1.48, -1.8, 0.7, 2.5], "r²SCAN+rVV10": [0.83, 1.51, -2.1, 0.5, 2.3], "optB88-vdW": [0.88, 1.54, -2.4, 0.2, 2.1], "RPBE": [0.9, 1.56, -2.7, 0.0, 1.9], "bonds_at_the_saddle": "N–H 1.39 Å", "log10_prefactor": 13.8}, {"step": "TiCpNCl* → TiCpN* + Cl*", "times": "1/2", "values": "as above"}, {"step": "TiCpN* → TiN* + (Cp)*", "times": "1/2", "values": "as above"}, {"step": "(Cp)* + H* → CpH*", "times": "1/2", "values": "as above"}, {"step": "CpH* → CpH(g)", "times": "1/2", "values": "as above"}, {"step": "TiN* → TiN(s), as at a kink, with no saddle by assumption", "times": "1/2", "values": "as above"}, {"step": "Cl* + H* → HCl(g)", "times": "5/2", "values": "as above"}]}]}, "competing_reactions": {"fastest_steps_of_each_reactant_and_ligand": {"TiCpCl3*": [{"step": "TiCpCl3* + H* → TiCl3* + CpH*", "note": "Its top is the highest of several saddles.", "rev-vdW-DF2": [-0.16, 0.05, 11.6, 11.6, 11.7], "r²SCAN+rVV10": [0.2, 0.44, 7.4, 8.2, 8.8], "optB88-vdW": [-0.08, 0.16, 10.4, 10.7, 10.9], "RPBE": [0.54, 0.71, 4.6, 5.9, 6.8], "bonds_at_the_saddle": "Ti–C 2.43 Å, C–H 1.42 Å", "log10_prefactor": 12.1}, {"step": "TiCpCl3* → TiCpCl2* + Cl*", "values": "as above"}, {"step": "TiCpCl3* → Ti(cyclo[CCHCHCHCH])Cl3* + H*", "values": "as above"}, {"step": "TiCpCl3* → TiCpCl3(g)", "rev-vdW-DF2": [1.91, 1.91, -2.6, 0.8, 3.1], "r²SCAN+rVV10": [2.55, 2.55, -9.5, -4.9, -1.7], "optB88-vdW": [2.16, 2.16, -5.3, -1.4, 1.2], "RPBE": [0.79, 0.79, 9.3, 10.6, 11.5], "log10_prefactor": 17.6}], "NH3*": [{"step": "NH3* + NH* → 2 NH2*", "rev-vdW-DF2": [-0.42, 0.0, 13.0, 13.1, 13.1], "r²SCAN+rVV10": [-0.51, 0.0, 13.0, 13.1, 13.1], "optB88-vdW": [-0.43, 0.0, 13.0, 13.1, 13.1], "RPBE": [-0.42, 0.04, 12.9, 12.7, 12.5], "bonds_at_the_saddle": "N–H 1.29 Å, N–H 1.34 Å", "log10_prefactor": 13.1}, {"step": "NH3* + N* → NH2* + NH*", "rev-vdW-DF2": [-0.68, 0.15, 11.6, 11.6, 11.6], "r²SCAN+rVV10": [-0.97, 0.11, 12.0, 12.0, 11.9], "optB88-vdW": [-0.91, 0.16, 11.4, 11.5, 11.5], "RPBE": [-1.06, 0.24, 10.6, 10.8, 11.0], "bonds_at_the_saddle": "N–H 1.23 Å, N–H 1.40 Å", "log10_prefactor": 12.9}, {"step": "NH3* → NH3(g)", "rev-vdW-DF2": [0.86, 0.86, 7.0, 8.4, 9.3], "r²SCAN+rVV10": [0.93, 0.93, 6.2, 7.7, 8.8], "optB88-vdW": [0.89, 0.89, 6.7, 8.1, 9.1], "RPBE": [0.37, 0.37, 12.2, 12.7, 13.0], "log10_prefactor": 15.9}, {"step": "NH3* → NH2* + H*", "values": "as above"}], "(Cp)*": [{"step": "(Cp)* → cyclo[CCHCHCHCH]* + H*", "rev-vdW-DF2": [1.65, 2.11, -9.1, -5.4, -2.8], "r²SCAN+rVV10": [1.47, 2.15, -9.5, -5.7, -3.1], "optB88-vdW": [1.56, 2.19, -9.9, -6.1, -3.4], "RPBE": [1.68, 2.21, -10.1, -6.2, -3.5], "bonds_at_the_saddle": "C–H 1.62 Å", "log10_prefactor": 13.2}, {"step": "(Cp)* → CHCHCHCHCH*", "rev-vdW-DF2": [2.23, 2.43, -12.8, -8.4, -5.3], "r²SCAN+rVV10": [2.11, 2.42, -12.7, -8.3, -5.3], "optB88-vdW": [2.08, 2.4, -12.5, -8.2, -5.1], "RPBE": [2.05, 2.6, -14.6, -9.9, -6.6], "bonds_at_the_saddle": "C–C 2.18 Å", "log10_prefactor": 13.0}]}, "the_precursor_alone": {"about": "One dose and purge of the precursor on the clean face at 400 °C, in rev-vdW-DF2's simulation.", "gases_given_off_less_taken_up_per_nm2": {"TiCpCl3(g)": -1.9, "CpH(g)": 0.4, "HCl(g)": 0.21, "H2(g)": 0.19}, "left_on_each_nm2": {"Ti(cyclo[CCHCHCHCH])Cl3*": 0.99, "TiCpCl2*": 0.48, "TiCl4*": 0.4, "TiCpCl*": 0.071}, "one_of_its_routes": "TiCpCl3(g) → 1/2 Ti(cyclo[CCHCHCHCH])Cl3* + 1/2 TiCpCl2* + 1/2 HCl(g)", "steps": [{"step": "TiCpCl3(g) → TiCpCl3*", "values": "as above"}, {"step": "TiCpCl3* → TiCpCl2* + Cl*", "times": "1/2", "values": "as above"}, {"step": "TiCpCl3* → Ti(cyclo[CCHCHCHCH])Cl3* + H*", "times": "1/2", "values": "as above"}, {"step": "Cl* + H* → HCl(g)", "times": "1/2", "values": "as above"}]}, "by_thermodynamics": {"about": "Each reactant's most favourable overall reaction by itself or with the film, whatever its rate, among the calculated solids and this network's gases, by rev-vdW-DF2's free energy at 300 °C.", "TiCpCl3": {"reaction": "TiCpCl3(g) → 1/4 TiC(s) + 7/2 C(s) + 3/4 TiCl4(g) + 5/4 CH4(g)", "electronic energy, and free energy at 200, 300 and 400 °C with each gas at 1 bar, in eV": {"rev-vdW-DF2": [-1.52, -2.09, -2.19, -2.29], "r²SCAN+rVV10": [-1.51, -2.09, -2.19, -2.29], "optB88-vdW": [-1.55, -2.13, -2.23, -2.32], "RPBE": [-1.19, -1.77, -1.87, -1.96]}, "agreement": "The functionals agree on the sign at 300 °C, where they differ by up to 0.36 eV, or 17% of its mean size."}, "NH3": {"reaction": "NH3(g) → 3/2 H2(g) + 1/2 N2(g)", "electronic energy, and free energy at 200, 300 and 400 °C with each gas at 1 bar, in eV": {"rev-vdW-DF2": [0.84, -0.01, -0.12, -0.24], "r²SCAN+rVV10": [0.99, 0.14, 0.03, -0.09], "optB88-vdW": [0.77, -0.08, -0.19, -0.31], "RPBE": [0.8, -0.05, -0.16, -0.28]}, "agreement": "The functionals disagree on the sign at 300 °C, where they differ by up to 0.22 eV, or 176% of its mean size."}}, "decomposition_in_the_gas": {"method": "Single points in Gaussian bases in our DFT code, on PBE0-D3(BJ) structures, for the single steps that a search with the learned potential OrbMol-v2 found likeliest. Saddles have transition-state theory's rates, and bonds that break without one a ceiling, from rejoining at every collision. The rates are for 10 Pa of the vapour in 100 Pa of N2, and are forward ones alone, so less is lost where the products rejoin. Surfaces, chains and routes of several steps aren't counted, and can be far faster. Against 5 measured rates of silanes' and aluminium alkyls' eliminations at high pressure, the rates were off by a mean factor of 18.1 in ωB97M-V, 19.8 in PBE0-D3(BJ) and 86.0 in r²SCAN-D4. As free-energy barriers, in ωB97M-V, 8 differences between them of over 0.2 eV (0.68 on average) were 29% off, and 100% had the right sign. So ωB97M-V missed our pass mark (tenfold, with differences under 50% off and 85% right in sign). No transition metal's rate was checked, nor the slowing at low pressure. These rates aren't in the simulation.", "TiCpCl3": {"fastest_at_400_°C": "TiCpCl3 → TiCl3 + Cp", "doubts": ["Some of these results are doubtful; see the notes after them."], "log10 of a ceiling on the calculated channels' forward rate per second at 200, 300 and 400 °C": {"ωB97M-V": [-12.3, -6.8, -3.0], "PBE0-D3(BJ)": [-13.6, -7.9, -3.9], "r²SCAN-D4": [-15.0, -9.1, -4.9], "ωB97M(2)": [-17.0, -10.7, -6.3], "CCSD(T)": [-16.8, -10.5, -6.1]}, "notes_on_the_results": {"doubts": ["ωB97M-V's energy of TiCpCl3 → TiCl3 + Cp is 40 kJ/mol below CCSD(T)'s 346 (both electronic), so the main value is unsure."]}}, "NH3": {"fastest_at_400_°C": "NH3 → NH2 + H", "log10 of a ceiling on the calculated channels' forward rate per second at 200, 300 and 400 °C": {"ωB97M-V": [-38.2, -29.6, -23.6], "PBE0-D3(BJ)": [-36.8, -28.6, -22.7], "r²SCAN-D4": [-36.3, -28.1, -22.3], "ωB97M(2)": [-38.4, -29.8, -23.8], "CCSD(T)": [-37.9, -29.4, -23.5]}}}}, "simulated_growth": {"about": "Simulated every 25 °C. Growth is the metal's atoms a nm² in the last cycle, and counts from 0.15. It's unlimited, as in chemical vapour deposition, if it's over 30 or if a dose of the precursor by itself still deposits over a quarter as much after 200 to 1,900 s of it, on the shared steps, which lack any traps or routes that this cycle's add. That deposit may then still be changing, by tenfold or more. What one reactant deposits otherwise is named at about that share, and etching is a net loss of the metal. Such rates assume an endless supply of gas. Self-limited growth needn't be saturated, since the cycle may clear the residues that stop a reactant by itself. A window is where growth is self-limited, the metal's share of the deposit is within 9 at.% of the film's, the precursor doesn't go on depositing with its residues, and no foreign solid is named. One is named only if it's favoured at the end of every dose (in unlimited growth, of the precursor's), among the elements and the incomplete set of compounds, nearly all binary, that were calculated. The face also has to hold over one atom a nm² of each of its foreign elements, even if only in whole ligands, so a solid may be favoured within a window too. Of several, the one that gains most for each of its atoms is named, though another may be more stable. All four functionals put every checked deposition from a halide, a carbonyl or RuO4 too far uphill, by about half of its enthalpy's mean size, so a lack of growth, or etching, may be false even where they agree.", "doubt": "On a nitride the model has only some of the states through which a real cycle may run, and the metal has to lose its halogens and organic ligands before it joins the film. That can decide the outcome, so a lack of growth may be false. The precursor's carbon has no sink in the model's main runs, so any that stays shuts the face, and limits the growth by assumption. A lack of deposition by the precursor alone, or a window's upper end, is therefore no sign that it's stable. In the other limit, if its carbon can also become graphite with no barrier, which may be too easy, the precursor alone still stops up to 650 °C in rev-vdW-DF2. Other residues, or fragments that don't reach bare C, can still shut the face, so that is no sign of stability either.", "rev-vdW-DF2": {"outcomes": {"50 to 300 °C": "no growth of TiN", "325 to 400 °C": "no growth of TiN, with solid C favoured", "425 to 500 °C": "self-limited growth, with solid C favoured", "525 to 650 °C": "self-limited growth"}, "°C": [100, 150, 200, 250, 300, 350, 400], "Ti in a cycle": [0, 0, 0, 0, 0, 0, 0.057], "N in a cycle": [0, 0, 0, 0, 0, 0, 0.057], "Ti from the precursor alone, with no sink for its carbon": [0, 0, 0, 0, 0, 0, 0], "Ti from the precursor alone, if its residues can form solids, and its carbon graphite, with no barrier": [0, 0, 0, 0, 0, 0, 0], "C left in broken ligands by its first dose": [7.7, 7.6, 7.3, 7.1, 6.4, 5.3, 5.0], "at_400_°C_where_the_cycles_give_no_growth": {"left_on_each_nm2": {"TiCpNCl*": 2.1, "TiCp(NH)Cl*": 0.28}, "most_limiting_step": "Cl* + H* → HCl(g), in the dose and purge of NH3. Its barrier on the bare face is 1.44 eV. Made ten times faster both ways, it raises the growth a few cycles later from 0.057 to 0.14, the most of 13 tried that pile up no residue. Over the last 20 of 200 more cycles the mean growth is 0.14 with that haste, and 0.057 without."}}, "r²SCAN+rVV10": {"outcomes": {"50 to 350 °C": "no growth of TiN", "375 to 450 °C": "no growth of TiN, with solid C favoured", "475 to 550 °C": "self-limited growth, with solid C favoured", "575 to 650 °C": "self-limited growth"}, "°C": [100, 150, 200, 250, 300, 350, 400], "Ti in a cycle": [0, 0, 0, 0, 0, 0, 0.015], "N in a cycle": [0, 0, 0, 0, 0, 0, 0.015], "Ti from the precursor alone, with no sink for its carbon": [0, 0, 0, 0, 0, 0, 0], "Ti from the precursor alone, if its residues can form solids, and its carbon graphite, with no barrier": [0, 0, 0, 0, 0, 0, 0], "C left in broken ligands by its first dose": [8.2, 7.4, 6.0, 7.3, 7.2, 6.5, 6.6], "at_400_°C_where_the_cycles_give_no_growth": {"left_on_each_nm2": {"TiCpNCl*": 2.3, "TiCpNCl2*": 0.17}, "most_limiting_step": "TiCpN* → TiN* + (Cp)*, in the dose and purge of TiCpCl3. Its barrier on the bare face is 1.73 eV. Made ten times faster both ways, it raises the growth a few cycles later from 0.015 to 0.037, the most of 14 tried that pile up no residue. Over the last 20 of 200 more cycles the mean growth is 0.037 with that haste, and 0.015 without."}}, "optB88-vdW": {"outcomes": {"50 to 325 °C": "no growth of TiN", "350 to 425 °C": "no growth of TiN, with solid C favoured", "450 to 500 °C": "self-limited growth, with solid C favoured", "525 to 650 °C": "self-limited growth"}, "°C": [100, 150, 200, 250, 300, 350, 400], "Ti in a cycle": [0, 0, 0, 0, 0, 0.011, 0.056], "N in a cycle": [0, 0, 0, 0, 0, 0.011, 0.056], "Ti from the precursor alone, with no sink for its carbon": [0, 0, 0, 0, 0, 0, 0], "Ti from the precursor alone, if its residues can form solids, and its carbon graphite, with no barrier": [0, 0, 0, 0, 0, 0, 0], "C left in broken ligands by its first dose": [6.5, 7.4, 7.3, 6.9, 5.6, 4.9, 5.4], "at_400_°C_where_the_cycles_give_no_growth": {"left_on_each_nm2": {"TiCpNCl*": 2.3, "TiCpNCl2*": 0.11, "Cl*": 0.069}, "most_limiting_step": "TiCpN* → TiN* + (Cp)*, in the dose and purge of TiCpCl3. Its barrier on the bare face is 1.55 eV. Made ten times faster both ways, it raises the growth a few cycles later from 0.056 to 0.14, the most of 12 tried that pile up no residue. Over the last 20 of 200 more cycles the mean growth is 0.13 with that haste, and 0.056 without."}}, "RPBE": {"outcomes": {"50 to 325 °C": "no growth of TiN", "350 to 400 °C": "no growth of TiN, with solid C favoured", "425 to 650 °C": "no growth of TiN"}, "°C": [100, 150, 200, 250, 300, 350, 400], "Ti in a cycle": [0, 0, 0, 0, 0, 0, 0.0094], "N in a cycle": [0, 0, 0, 0, 0, 0, 0.0094], "Ti from the precursor alone, with no sink for its carbon": [0, 0, 0, 0, 0, 0, 0], "Ti from the precursor alone, if its residues can form solids, and its carbon graphite, with no barrier": [0, 0, 0, 0, 0, 0, 0], "C left in broken ligands by its first dose": [0, 0, 0, 0, 0, 0, 0], "at_400_°C_where_the_cycles_give_no_growth": {"left_on_each_nm2": {"TiCpNCl*": 0.36, "TiCpNCl2*": 0.06}, "most_limiting_step": "Cl* + H* → HCl(g), in the dose and purge of NH3. Its barrier on the bare face is 1.11 eV. Made ten times faster both ways, it raises the growth a few cycles later from 0.0095 to 0.026, the most of 3 tried that pile up no residue. Over the last 20 of 200 more cycles the mean growth is 0.019 with that haste, and 0.0099 without."}}, "rev-vdW-DF2, if every adsorbate crowds every other": {"50 to 325 °C": "no growth of TiN", "350 to 425 °C": "no growth of TiN, with solid C favoured", "450 to 500 °C": "self-limited growth, with solid C favoured", "525 to 650 °C": "self-limited growth"}, "rev-vdW-DF2, if a metal atom can join or leave the film with one halogen, as at a kink": {"50 to 300 °C": "no growth of TiN", "325 to 400 °C": "no growth of TiN, with solid C favoured", "425 to 500 °C": "self-limited growth, with solid C favoured", "525 to 650 °C": "self-limited growth"}}, "one_simulated_cycle": {"about": "Cycle 18 of rev-vdW-DF2's simulation at 425 °C, on each nm². Only the largest amounts are given.", "doses": [{"dose": "TiCpCl3", "gases_given_off_less_taken_up": {"TiCpCl3(g)": -0.17, "CpH(g)": 0.091, "HCl(g)": 0.039}, "left_after_its_purge": {"TiCpNCl*": 2.0, "Ti(cyclo[CCHCHCHCH])Cl3*": 0.13, "(Cp)*": 0.1, "TiCp(NH)Cl*": 0.091, "TiCl4*": 0.058}, "change_in_solids": {"TiN(s)": 0.086}}, {"dose": "NH3", "gases_given_off_less_taken_up": {"HCl(g)": 0.45, "NH3(g)": -0.26, "CpH(g)": 0.075, "H2(g)": 0.051, "N2(g)": 0.04, "NHNH(g)": 0.0084}, "left_after_its_purge": {"TiCpNCl*": 2.1, "TiCp(NH)Cl*": 0.11, "(Cp)*": 0.066}, "change_in_solids": {"TiN(s)": 0.079}}]}, "simulated_window_up_to_400_°C": {"rev-vdW-DF2": "none", "r²SCAN+rVV10": "none", "optB88-vdW": "none", "RPBE": "none", "agreement": "No functional has one.", "rev-vdW-DF2, if every adsorbate crowds every other": "none", "rev-vdW-DF2, if the steps whose tops weren't found have no barrier": "none", "rev-vdW-DF2, if a metal atom can join or leave the film with one halogen, as at a kink": "none"}}